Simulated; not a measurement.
{"formula": "CaFe(SO4)2", "space_group": "C2/m", "property": "magnetic ordering temperature, exchange couplings and magnons", "method": {"name": "r²SCAN+U (U = 2.5 eV on Fe) fit to collinear orders' energies, with a classical Monte Carlo", "program": "The DFT code and UppASD 6.0.2", "known_error": "On oxides and fluorides with a U it was mostly too low, and came within a quarter of the measured ordering temperature for 7 of 9 in our first test but only 1 of 11 in a second, where it gave 0.1 to 2 times the measured one, and it was far too high for a ferromagnetic iodide."}, "notes": ["These values belong to the calculated collinear order, which may well not be the real one, and another order would have others.", "The couplings are from the energies of collinear orders, with the relaxed crystal held. 17 runs were made, in cells of up to 48 atoms. The k-meshes have 16 to 36 points.", "The model leaves out anisotropy, which can hold a collinear order against a small gain.", "The Curie–Weiss temperature is much rougher than an ordering temperature, and can have the wrong sign where couplings compete.", "A coupling's neighbours are the number of such pairs that an atom of its first site has, on average.", "With the same couplings, quantum spins S would have mean-field and Curie–Weiss temperatures (S + 1)/S times as large as these classical ones.", "With a U the couplings and magnons may still be too strong. Classical spins order too low, which can hide that in the temperature.", "The remaining notes are on the crystal's structure and ground state.", "In our tests on oxides, the gap in r²SCAN with a U missed measured ones by 0.5 eV on average, and was about as often too wide as too narrow.", "r²SCAN+U can choose the wrong magnetic order, or give one to a crystal that really has none.", "With a U, an order of the d orbitals can distort a crystal far more than it really does."], "caution": "Some of these results are doubtful; see the notes after them.", "values": {"neel_temperature_K": null, "mean_field_temperature_K": null, "curie_weiss_temperature_K": -7.4, "model_keeps_the_order": false, "magnon_bandwidth_meV": null, "mean_spins_with_what_they_induce_μB": {"Fe": 4.0}, "chief_couplings": [{"pair": "Fe–Fe", "distance_Å": 5.12, "neighbours": 4, "spins": "half opposed", "J_meV": -0.15}, {"pair": "Fe–Fe", "distance_Å": 5.17, "neighbours": 2, "spins": "opposed", "J_meV": -0.65}, {"pair": "Fe–Fe", "distance_Å": 6.68, "neighbours": 2, "spins": "opposed", "J_meV": 0.0}, {"pair": "Fe–Fe", "distance_Å": 8.33, "neighbours": 4, "spins": "half opposed", "J_meV": 0.0}]}, "structure": {"cell": {"a": 8.845, "b": 5.166, "c": 6.678, "beta": 91.41}, "sites": [["Ca", "2a", 0, 0, 0], ["Fe", "2c", 0, 0, 0.5], ["S", "4i", 0.3358, 0, 0.217], ["O", "4i", 0.18, 0, 0.2916], ["O", "4i", 0.3303, 0, 0.9977], ["O", "8j", 0.082, 0.2657, 0.7123]], "relaxed_in": "r²SCAN+U (U = 2.5 eV on Fe)", "starting_structure": "a calculated one from the Alexandria database"}, "ground_state": {"method": "r²SCAN+U", "program": "dft", "energy_above_hull_meV_per_atom": 59, "magnetic_order": "antiferromagnetic"}, "notes_on_the_results": {"notes": ["They are fitted to E = −Σ J e·e over pairs of unit vectors, so a positive J favours parallel spins. There are 7 couplings, out to 8.4 Å, which take in those of longer bonds. Of the couplings, 1 is too small to tell from none, and taken as none. The fit has no separate term for one bond within that reach, at 8.44 Å, so its coupling is either missing or taken in by others. The fit misses the energies by 0.00 meV per spin, where those energies span 1.6 meV per spin.", "All of one atom's couplings add up to: Fe +1.32 meV. In such a sum each counts as positive where it favours this order. In the model, parallel spins lie 1.6 meV per spin above this order, with the structure held.", "Cooled in UppASD, the model ends in a spiral or canted state, 0.01 meV per spin below this order. That gain is 2.2% of the cooled state's energy. In that state the Fe–Fe pairs at 5.12 Å that are parallel in this order have a mean cosine of −0.14, and the Fe–Fe pairs at 5.12 Å that are opposed in this order have a mean cosine of −0.02.", "In a classical Monte Carlo (UppASD) the cooled state orders at 0.88 K, against 5.2 K in mean field. Since that state isn't the collinear order that was calculated, neither of its temperatures is given as a value. In one direction its order has next to no stiffness, since its layers or chains are hardly coupled or since couplings cancel, and a lone layer or chain of such spins never quite orders. So the Monte Carlo's figure is only an estimate: the temperature at which the order spreads across the finite sample that was simulated, or across one of its layers. Whether and where the real crystal orders would depend on its anisotropy and on quantum fluctuations, which are left out.", "The remaining notes are on the crystal's structure and ground state.", "The crystal's relaxation began in space group P-3m1 with 12 atoms in the primitive cell, and didn't keep that symmetry."]}, "run_times": {"this_property": ["r²SCAN+U single point, 17 runs (spin-polarised): from 10 s (24 atoms, 36 k-points) to 31 s (48 atoms, 18 k-points) on 16 vCPUs, summing to 6.3 min.", "UppASD, classical Heisenberg Monte Carlo temperature scan with the model's ground state (2 spins and 12 couplings per cell, supercells of some thousands of spins): 30 s on 16 vCPUs (AMD EPYC).", "Together these used 1.8 vCPU-hours."]}}